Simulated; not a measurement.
{"reaction": "[CuMe]2 → 2 CuMe", "what": "Splitting the dimer of methylcopper, in the gas", "ligands": {"Me": "methyl"}, "about": "Each species is calculated as one uncharged molecule in vacuum, in its lowest form found, whatever its form in a real solid, liquid or vapour. Molecules are chosen to fill series, and some have never been made.", "series": ["Splitting the dimer of MMe, in the gas", "Splitting the dimer of CuZ, in the gas"], "method": {"program": "The DFT code, in Gaussian basis sets, with all electrons and scalar relativity (X2C).", "structures": "Shapes, conformers and spins were searched with the learned potential OrbMol-v2. The lowest few of each spin were then relaxed in PBE0-D3(BJ), which also gave the harmonic vibrations. That used x2c-TZVPPall on C and H, and the energies' basis on other atoms.", "energies": "Single points on those structures, each with a search for lower electronic states, in x2c-TZVPPall (quadruple zeta from K on) with added diffuse functions, and with no counterpoise correction. Open shells are unrestricted, and so is a singlet where that lowers it. Each species has the spin that is lowest in ωB97M-V, which is the main method. ωB97M(2) is a double hybrid. Its second-order term can fail badly for a partly filled d shell, above all in the first row.", "CCSD(T)": "On restricted Hartree–Fock orbitals, in x2c-TZVPPall, plus MP2's change on going to x2c-QZVPPall with added diffuse functions. Hf to Hg instead have cc-pwCVTZ-PP and cc-pwCVQZ-PP, with core potentials. The valence is correlated, with any shells just under it, and the rest is frozen. It isn't extrapolated to a complete basis.", "thermal_terms": "An ideal gas at 1 bar, of rigid rotors with PBE0-D3(BJ)'s unscaled harmonic vibrations. The entropy of modes under about 100 cm⁻¹ is damped by Grimme's formula. Only one conformer counts, so entropies and free energies of floppy molecules are rough. All the methods share these terms, and the spin–orbit shift.", "charges_and_bond_orders": "Intrinsic charges and spin populations come from the DFT code's own form of intrinsic atomic orbitals, and bond orders are Wiberg–Mayer indices in similar orbitals.", "spin_orbit_coupling": "Only degenerate radicals' first-order lowering is counted, from their PBE0 orbitals, or for a free atom from the DFT code's built-in PBE atom."}, "check_against_measurements": "This reaction counts as unchecked, as the check had too few cases like it. On 20 measured enthalpies of splitting dimers (halides of Li, Na, K, Al, Ga, In, Sn and Fe, and Al2Me6), ωB97M-V is off by a mean of 5 kJ/mol (3.1%), and passes the marks that were set beforehand.", "check_of_the_search": "Of 139 random reactions that were searched again, with 2.5 times the effort and other random starts, 0 of 263 species and 2 of 32 saddles came out over 4 kJ/mol lower. The largest fall in a barrier was 41 kJ/mol (13%). The reaction enthalpies moved by a mean of 0.1 kJ/mol (0.04%). That leaves out 1 whose repeat hadn't ended.", "doubts": ["Some of these results are doubtful; see the notes after them."], "products_less_reactants": {"enthalpy_at_298_K_kJ_per_mol": {"ωB97M-V": 103.7, "PBE0-D3(BJ)": 106.5, "r²SCAN-D4": 126.5, "ωB97M(2)": 128.1, "CCSD(T)": 135.0}, "agreement": "The 5 values agree on its sign. They span 31 kJ/mol, or 30% of ωB97M-V's.", "its_parts_kJ_per_mol": {"ωB97M-V electronic energy": 107.1, "spin–orbit shift": 0.0, "PBE0-D3(BJ) zero-point energy": -2.3, "heating to 298 K": -1.0}, "PBE0-D3(BJ)_entropy_at_298_K_J_per_mol_K": 118, "ωB97M-V_Gibbs_energy_at_1_bar_kJ_per_mol": {"298 K": 68, "500 K": 43, "700 K": 18}, "D3(BJ)_dispersion's_part_of_PBE0's_value_kJ_per_mol": 8.1}, "ceilings_on_the_rate": {"method": "A rough ceiling, as no path was searched: the equilibrium constant, times the rate at which the two products would rejoin if every collision of hard spheres 5 Å across did so, and at most kT/h. A barrier to rejoining, a change of spin or the need to line up makes the real rate lower, perhaps by powers of ten. It's the forward rate alone, in the high-pressure limit, so a small molecule at a reactor's pressure can be far slower, and a surface far faster. The rates aren't checked against measurements, and an error of 10 kJ/mol changes one 8-fold at 300 °C. The methods share their entropies, whose error can be tenfold too, and isn't in the spread.", "200 °C": {"log10_of_the_rate_per_s": {"ωB97M-V": 4.4, "PBE0-D3(BJ)": 4.1, "r²SCAN-D4": 1.9, "ωB97M(2)": 1.7, "CCSD(T)": 0.9}, "spread_across_methods_in_powers_of_ten": 3.5, "in_ωB97M-V": {"set_by": "the products' parting", "ΔH_kJ_per_mol": 101, "log10_of_the_prefactor_of_exp(−ΔH/RT)_per_s": 15.5}}, "300 °C": {"log10_of_the_rate_per_s": {"ωB97M-V": 6.4, "PBE0-D3(BJ)": 6.1, "r²SCAN-D4": 4.3, "ωB97M(2)": 4.2, "CCSD(T)": 3.5}, "spread_across_methods_in_powers_of_ten": 2.9, "in_ωB97M-V": {"set_by": "the products' parting", "ΔH_kJ_per_mol": 99, "log10_of_the_prefactor_of_exp(−ΔH/RT)_per_s": 15.4}}, "400 °C": {"log10_of_the_rate_per_s": {"ωB97M-V": 7.8, "PBE0-D3(BJ)": 7.5, "r²SCAN-D4": 6.0, "ωB97M(2)": 5.9, "CCSD(T)": 5.3}, "spread_across_methods_in_powers_of_ten": 2.4, "in_ωB97M-V": {"set_by": "the products' parting", "ΔH_kJ_per_mol": 98, "log10_of_the_prefactor_of_exp(−ΔH/RT)_per_s": 15.4}}}, "species": [{"species": "[CuMe]2", "name": "methylcopper dimer", "formula": "C2H6Cu2", "spin": "singlet", "spins_tried": ["singlet", "quintet"], "starts_relaxed": {"by the learned potential": 54, "by DFT, until clearly higher": 4}, "in_PBE0-D3(BJ)": {"bonds_to_the_centre": [{"ligand": "Me", "count": 1, "distances_Å": {"Cu–C": 1.899}, "bond_order": 0.7, "relaxed_force_constant_N_per_m": 220, "ligand's_intrinsic_charge_e": -0.51}, {"ligand": "Me", "count": 1, "binds": "bridging", "distances_Å": {"Cu–C": [1.951, 2.12]}, "sum_of_those_bonds'_orders": 0.85, "ligand's_intrinsic_charge_e": -0.44}], "angles_degrees": {"C–Cu–C": [178]}, "distance_between_the_centres_Å": 2.328, "bond_order_between_the_centres": 0.26, "centre's_charge_e": {"intrinsic": 0.48, "Bader": 0.34}, "dipole_moment_D": 4.53, "highest_filled_level_eV": -5.81, "orbital_gap_eV": 3.44, "zero_point_energy_kJ_per_mol": 184.6, "entropy_at_298_K_J_per_mol_K": 372, "strongest_harmonic_infrared_bands_[cm⁻¹,km/mol]": [[640, 44], [690, 40], [709, 45], [3015, 51], [3093, 40]], "atoms_Å": "Cu 0.000 0.000 0.000; C -0.820 -0.362 -1.674; H -1.755 0.193 -1.796; H -0.164 -0.092 -2.509; H -1.053 -1.428 -1.768; Cu 0.644 2.016 0.971; C 0.923 0.314 1.883; H 0.413 0.461 2.838; H 0.646 -0.722 1.571; H 2.002 0.282 2.049"}}, {"species": "CuMe", "name": "methylcopper", "formula": "CH3Cu", "spin": "singlet", "spins_tried": ["singlet", "triplet"], "starts_relaxed": {"by the learned potential": 22, "by DFT, until clearly higher": 10}, "in_PBE0-D3(BJ)": {"bonds_to_the_centre": [{"ligand": "Me", "count": 1, "distances_Å": {"Cu–C": 1.876}, "bond_order": 0.94, "relaxed_force_constant_N_per_m": 216, "ligand's_intrinsic_charge_e": -0.33}], "centre's_charge_e": {"intrinsic": 0.33, "Bader": 0.24}, "dipole_moment_D": 1.86, "highest_filled_level_eV": -6.29, "orbital_gap_eV": 4.52, "zero_point_energy_kJ_per_mol": 91.1, "entropy_at_298_K_J_per_mol_K": 245, "strongest_harmonic_infrared_bands_[cm⁻¹,km/mol]": [[556, 5], [673, 106], [1129, 28], [3045, 20], [3146, 9]], "atoms_Å": "Cu 0.000 0.000 0.000; C 0.761 -0.496 1.642; H 0.787 -1.585 1.703; H 1.773 -0.093 1.697; H 0.151 -0.090 2.450"}}], "notes_on_the_results": {"doubts": ["ωB97M-V's reaction energy is 31 kJ/mol below CCSD(T)'s 138 (both electronic), so the main value is unsure."], "remarks": ["The dimer is bridged by 1 Me."]}, "run_times": ["search over shapes, conformers and spins, with the learned potential OrbMol-v2, 2 runs (5 to 10 atoms): 26 to 145 s each on 4 vCPUs (AMD EPYC).", "PBE0-D3(BJ) relaxations and vibrations, in the DFT code (10 atoms): 431 s on 8 vCPUs (AMD EPYC).", "single points in four functionals, with PBE0's charges and bond orders, in the DFT code, 2 runs (5 to 10 atoms): 57 to 347 s each on 4 vCPUs (AMD EPYC).", "PBE0-D3(BJ) relaxations and vibrations, in the DFT code (5 atoms): 117 s on 4 vCPUs (AMD EPYC).", "CCSD(T) in a triple-zeta basis, and MP2 in a quadruple-zeta one, in the DFT code (10 atoms): 77 s on 16 vCPUs (AMD EPYC).", "CCSD(T) in a triple-zeta basis, and MP2 in a quadruple-zeta one, in the DFT code (5 atoms): 8 s on 4 vCPUs (AMD EPYC)."]}